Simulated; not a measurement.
{"formula": "LaZnAsO", "space_group": "P4/nmm", "property": "lattice thermal conductivity", "of": {"temperature_K": 300}, "method": {"name": "the phonons' Boltzmann equation with three-phonon, four-phonon and isotope scattering, and wave-like tunnelling between branches, on forces from r²SCAN", "program": "The DFT code, phono3py 4.13 and FourPhonon 1.3, with our own scripts for the force constants", "known_error": "In our test of r²SCAN near 300 K on 44 crystals that are bonded in three dimensions, it lay typically 13% above single crystals' measured values and 50% above polycrystals', and one in ten was off by a factor of 2."}, "notes": ["The crystal is taken as perfectly ordered, and any mixing of its elements on one kind of site, as in a solid solution, would usually lower the conductivity, and greatly if their masses differ widely.", "The conductivity is a mean over directions, for the perfect lattice as it is at 0 K, whether or not that survives to this temperature.", "The force constants were fitted to the forces in 90 randomly displaced supercells, with Born charges found by perturbation theory with r²SCAN.", "The strongest bonds set the cubic forces' share, which says little of a loosely held atom.", "The carriers' medians are weighted by the heat that each mode carries, and that of the free path needn't be the product of the other two. These medians follow whichever modes still carry the heat, so more scattering can raise them.", "The carriers' speed along a direction is only its part that way, and the figures that name no direction are of the mean.", "Branches are counted from the lowest at each wavevector.", "The phonons' mesh has 1,183 wavevectors, and a listed mode's share of the heat is that of all its equivalent wavevectors together. The modes nearest Γ also stand for the longer waves that the mesh misses, so their shares, and those of the lowest frequencies, depend on the mesh.", "Tunnelling between branches is in the conductivity, and is left out of the shares of the heat and of the medians.", "The grains' walls are taken to scatter every phonon. The values by axis within one grain have the bulk crystal's tunnelling.", "Wavevectors q are in the reciprocal axes of the conventional cell."], "values": {"conductivity_W_per_m_K": 6.1, "conductivity_by_axis_W_per_m_K": {"a": 7.6, "b": 7.6, "c": 3.2}, "isotopically_pure_conductivity_W_per_m_K": 6.2, "conductivity_in_100_nm_grains_W_per_m_K": 4.3, "conductivity_by_axis_within_one_100_nm_grain_W_per_m_K": {"a": 5.6, "b": 5.6, "c": 1.6}, "frequency_below_which_heat_is_carried_in_100_nm_grains_cm-1": {"50%": 76, "90%": 344}, "percent_of_heat_by_the_lowest_three_branches_in_100_nm_grains": 48, "lattice_thermal_diffusivity_mm2_per_s": 3.1, "isochoric_heat_capacity_MJ_per_m3_K": 1.99, "heat_carriers": {"median_free_path_nm": 22, "median_speed_km_per_s": 2.4, "median_lifetime_ps": 11, "percent_of_heat_capacity_that_carries_half_the_heat": 2.5}, "heat_carriers_along_the_best_direction": {"median_speed_km_per_s": 1.9, "median_lifetime_ps": 8.6, "percent_of_heat_capacity_that_carries_half_the_heat": 2.3}, "heat_carriers_along_the_worst_direction": {"median_speed_km_per_s": 1.8, "median_lifetime_ps": 42, "percent_of_heat_capacity_that_carries_half_the_heat": 0.17}, "frequency_below_which_heat_is_carried_cm-1": {"50%": 61, "90%": 327}, "percent_of_heat_by_frequency_cm-1": {"0 to 50": 41, "50 to 100": 36, "100 to 150": 6, "150 to 200": 2, "200 to 250": 0, "250 to 300": 1, "300 to 350": 7, "350 to 400": 3, "over 400": 3}, "percent_of_heat_by_branch": {"1": 17, "2": 19, "3": 26, "4": 5, "5": 6, "6": 4, "7 to 24": 24}, "modes_that_carry_the_most_heat": [{"branch": 3, "at": "q = (1/13, 0, 0)", "equivalent_wavevectors": 4, "frequency_cm-1": 32, "speed_km_per_s": 5.0, "lifetime_ps": 66, "percent_of_heat": 5.0}, {"branch": 3, "at": "q = (0, 0, 1/7)", "equivalent_wavevectors": 2, "frequency_cm-1": 20, "speed_km_per_s": 3.7, "lifetime_ps": 240, "percent_of_heat": 4.0}, {"branch": 1, "at": "q = (1/13, 0, 1/7)", "equivalent_wavevectors": 8, "frequency_cm-1": 20, "speed_km_per_s": 2.4, "lifetime_ps": 100, "percent_of_heat": 2.8}, {"branch": 3, "at": "q = (1/13, 0, 1/7)", "equivalent_wavevectors": 8, "frequency_cm-1": 36, "speed_km_per_s": 4.5, "lifetime_ps": 28, "percent_of_heat": 2.7}, {"branch": 2, "at": "q = (1/13, 0, 0)", "equivalent_wavevectors": 4, "frequency_cm-1": 16, "speed_km_per_s": 2.5, "lifetime_ps": 98, "percent_of_heat": 1.9}, {"branch": 2, "at": "q = (1/13, 1/13, 0)", "equivalent_wavevectors": 4, "frequency_cm-1": 28, "speed_km_per_s": 3.0, "lifetime_ps": 78, "percent_of_heat": 1.8}, {"branch": 3, "at": "q = (1/13, 1/13, 0)", "equivalent_wavevectors": 4, "frequency_cm-1": 41, "speed_km_per_s": 4.2, "lifetime_ps": 38, "percent_of_heat": 1.7}, {"branch": 3, "at": "q = (1/13, 1/13, 1/7)", "equivalent_wavevectors": 8, "frequency_cm-1": 44, "speed_km_per_s": 3.9, "lifetime_ps": 23, "percent_of_heat": 1.6}], "heat_capacity_weighted_anharmonic_linewidth_percent_of_frequency": 2.0, "cubic_forces_at_classical_thermal_displacements_percent_of_harmonic": 18, "four_phonon_percent_of_heat_carrying_phonons_scattering": 7, "tunnelling_percent_of_conductivity": 3}, "structure": {"origin_choice": 2, "cell": {"a": 4.09, "c": 9.109}, "sites": [["La", "2c", 0.25, 0.25, 0.3662], ["Zn", "2a", 0.75, 0.25, 0], ["As", "2c", 0.25, 0.25, 0.8314], ["O", "2b", 0.75, 0.25, 0.5]], "relaxed_in": "r²SCAN", "starting_structure": "a calculated one from the Materials Project"}, "ground_state": {"method": "r²SCAN", "program": "dft", "energy_above_hull_meV_per_atom": 0, "magnetic_order": "none"}, "notes_on_the_results": {"notes": ["The conductivity would be 8% higher without four-phonon scattering, and 2% lower in the relaxation-time approximation.", "Our own correction for the longest sound waves, which phono3py's mesh samples poorly, gives 10% of the conductivity.", "Tunnelling isn't calculated again for the mean values without four-phonon scattering, with one isotope of each element and in grains, but is held at 0.15 W/(m K).", "By the fitted force constants, the lowest optical mode at Γ is 60 cm⁻¹, moving the atoms mostly perpendicular to c, with 43% of its kinetic energy on La, 36% on Zn and 18% on As; and the lowest mode of the waves that double the cell, at Z, is 37 cm⁻¹, moving the atoms mostly perpendicular to c, with 89% of its kinetic energy on La. Under 40 cm⁻¹ the fit can be off by tens of cm⁻¹, and can hide a weak instability.", "A separate calculation of its harmonic spectrum, by frozen waves, found no imaginary mode at its own wavevectors.", "The remaining notes are on the crystal's structure and ground state.", "At its size, the gap in r²SCAN is typically 20 to 40% too narrow, by our tests, and can be under half the real one."]}, "run_times": {"this_property": ["Drawing of randomly displaced supercells: 1 s on 4 vCPUs (AMD EPYC).", "r²SCAN single point, 85 runs: from 11 s (24 atoms, 12 k-points) to 68 s (32 atoms, 12 k-points) on 4 vCPUs, summing to 33 min.", "r²SCAN single point, 9 runs (40 atoms): from 9 s (12 k-points) to 37 s (3×3×3 k-mesh) on 16 vCPUs, summing to 2.2 min.", "r²SCAN DFPT permittivity and Born charges with their ground state (8 atoms, 144 k-points, 1,152-point k-mesh for the density and further k-points of its own for the field's response): 2.0 min on 4 vCPUs (Intel Xeon 6975P-C).", "phono3py and FourPhonon, phonon Boltzmann transport with three-phonon scattering and randomly sampled four-phonon processes, after a fit of force constants to given forces (8 atoms, 1,183 three-phonon q-points): 2.3 min on 16 vCPUs (AMD EPYC).", "Together these used 3.5 vCPU-hours."]}}